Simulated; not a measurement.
{"formula": "CsSmMnSe3", "space_group": "Cmcm", "property": "electric field gradients and quadrupole couplings", "method": {"name": "r²SCAN+rVV10", "program": "our DFT code", "known_error": "In our tests on 74 crystals, none a known magnet or with a U, 83 quadrupole couplings lay typically 10% from the measured ones, but small ones can be far off, and in four salts with nearly degenerate d orbitals Fe's Mössbauer splittings were mostly 1.6 to 3 times too large."}, "notes": ["The gradients are for atoms at rest. Vzz is the tensor's principal value of largest size. A coupling is the size of eQVzz/h, for the isotope's tabulated quadrupole moment Q (Stone, IAEA, INDC(NDS)-0833, 2021). A site's number counts its element's sites in the structure's order.", "The gradients are those of the magnetic state, whose order, uneven filling of the orbitals or slight distortion can give a site a gradient or an asymmetry that the structure's symmetry forbids. Where it makes a site's atoms differ, the largest is given. An NQR line leaves out the hyperfine field of that order, which would split it.", "Any hyperfine field from the 4f moments of Sm is left out.", "The remaining notes are on the crystal's structure and ground state.", "Sm is calculated as trivalent, with its 4f electrons held in the core, so their moment and levels are left out. Its PAW file is pslibrary's, regenerated with an added f projector that was set by agreement with VASP.", "Sm's empty 4f level may really lie below the conduction band, and narrow the gap.", "Without a U, the gap in r²SCAN+rVV10 of a compound with moments on an open d shell can be several times too narrow.", "r²SCAN+rVV10 can choose the wrong magnetic order, or give one to a crystal that really has none."], "structure": {"cell": {"a": 4.231, "b": 15.733, "c": 11.189}, "sites": [["Cs", "4c", 0, 0.2606, 0.25], ["Sm", "4a", 0, 0, 0], ["Mn", "4c", 0, 0.5403, 0.25], ["Se", "4c", 0, 0.947, 0.25], ["Se", "8f", 0, 0.3786, 0.5593]], "relaxed_in": "r²SCAN+rVV10", "starting_structure": "a measured one from the Crystallography Open Database"}, "values": {"sites": {"Cs": {"Vzz_1e21_V_per_m2": 4.86, "asymmetry": 0.38, "isotope": "133Cs", "quadrupole_coupling_size_MHz": 0.403, "highest_NQR_line_MHz": 0.085}, "Sm": {"Vzz_1e21_V_per_m2": null}, "Mn": {"Vzz_1e21_V_per_m2": -3.4, "asymmetry": 0.21, "Vzz_axis": "along c", "isotope": "55Mn", "quadrupole_coupling_size_MHz": 27.2, "highest_NQR_line_MHz": 8.08}, "Se1": {"Vzz_1e21_V_per_m2": 6.05, "asymmetry": 0.32}, "Se2": {"Vzz_1e21_V_per_m2": 7.02, "asymmetry": 0.05}}}, "ground_state": {"method": "r²SCAN+rVV10", "program": "our DFT code", "energy_above_hull_meV_per_atom": 0, "magnetic_order_without_4f_moments": "antiferromagnetic"}, "notes_on_the_results": {"notes": ["In 10²¹ V/m², Vzz comes out as +5.86 (asymmetry 0.33) at Sm. That isn't given as a value, since the 4f electrons are frozen as a round shell, which leaves out their own gradient.", "By Löwdin's projections, Mn's d orbitals hold 5.39 electrons, and dxy + dx²−y² − (dxz + dyz)/2 − dz² is −0.03, with z along the axis of Vzz. These counts move charge from anions to cations, so they compare only between sites with like neighbours, and to about 0.03 electron. A positive imbalance makes Vzz more positive, but uneven p orbitals, which aren't counted, often outweigh it."]}, "run_times": {"this_property": ["Our DFT code, r²SCAN+rVV10 single point with electric field gradients (24 atoms, 60 k-points, spin-polarised): 46 s on 16 vCPUs (AMD EPYC).", "Our DFT code, r²SCAN+rVV10 single point (24 atoms, 60 k-points, spin-polarised): 72 s on 16 vCPUs (AMD EPYC).", "Together these used 31 vCPU-minutes."]}}